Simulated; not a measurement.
{"formula": "AuAl", "space_group": "P2_1/m", "property": "surface energy and work function", "of": {"face": "(1 0 0)", "termination": "Al, with Au at 0.91 Å beneath it as cut"}, "method": {"name": "r²SCAN on a slab", "program": "dft", "known_error": "In our r²SCAN tests, work functions were 0.2 eV too low on average and up to 0.7 (37 faces of 16 crystals), and five elements' mean surface energies within 21% of measurement; compounds' are untested."}, "notes": ["The surface stress is rough: in our test on one face of a metal, it went from 0.8 to 1.9 N/m with the mesh and the thickness.", "The cut breaks 18.5 Au–Al (2.61 to 2.62 Å), 9.2 Al–Al (2.93 Å) and 9.2 Au–Au (2.96 Å) bonds per nm², for the two new faces together.", "The slab is bare and stoichiometric. A learned potential (PET-OMat) chose its cut and starting positions, from which r²SCAN relaxed it. A reconstruction may have been missed, and no other thickness was tried.", "The values leave out spin–orbit coupling."], "values": {"surface_energy_J_per_m2": 1.24, "work_function_eV": 4.28, "tensile_surface_stress_averaged_over_directions_N_per_m": -0.9, "outer_atoms_move_out_from_slab_middle_A": {"Al": {"least": -0.53, "greatest": -0.42}}}, "structure": {"cell": {"a": 6.339, "b": 3.378, "c": 6.403, "beta": 92.9}, "sites": [["Au", "2e", 0.1879, 0.25, 0.5068], ["Au", "2e", 0.3084, 0.25, 0.9769], ["Al", "2e", 0.5475, 0.25, 0.3212], ["Al", "2e", 0.9193, 0.25, 0.8196]], "relaxed_in": "r²SCAN", "starting_structure": "a calculated one from the Materials Project", "slab": {"atoms": 48, "thickness_A": 19.0, "surface_cell": {"a": 6.4, "b": 6.76, "gamma": 90.0}}}, "ground_state": {"method": "r²SCAN", "program": "dft", "energy_above_hull_meV_per_atom": 0, "magnetic_order": "none"}, "notes_on_the_results": {"notes": ["Relaxing doubles the face's cell.", "Another cut of this face gives 1.3 J/m²."]}, "run_times": {"this_property": ["The learned potential PET-OMat, first guess at the structure, which DFT may not use (8 atoms): 8 s on 4 vCPUs (Intel Xeon).", "The learned potential PET-OMat, screening and relaxations of candidate slabs, 3 runs (at most 112 atoms): from 62 s (1 face) to 4.3 min (14 faces) on 16 vCPUs (AMD EPYC), summing to 7.2 min.", "r²SCAN relaxation in a fixed cell, 5 runs (cell with vacuum): from 60 s (24 atoms, 66 k-points, 5 steps) to 13 min (48 atoms, 36 k-points, 13 steps) on 16 vCPUs (AMD EPYC), summing to 23 min.", "r²SCAN single point, 10 runs: from 11 s (8 atoms, 1,584 k-points) to 3.0 min (48 atoms, 72 k-points, cell with vacuum) on 16 vCPUs, summing to 8.9 min.", "Together these used 10 vCPU-hours.", "These runs were for 5 cuts of its faces together."]}}